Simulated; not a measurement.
{"formula": "Sr2NF", "space_group": "Fd-3m", "property": "Seebeck coefficient against doping and temperature", "of": {"carriers": "electrons"}, "method": {"name": "Boltzmann equation at a constant relaxation time, on HSE06's bands with spin–orbit coupling, as our own script fitted them to its levels and r²SCAN's", "program": "The DFT code and BoltzTraP2 26.3.1"}, "notes": ["BoltzTraP2 interpolated the bands from 34 k-points that symmetry leaves distinct, and misses further points near the edges by about 2 meV.", "Each mass is that of one parabolic band with as many electrons and the same conductivity or Seebeck coefficient.", "While one sign of carrier conducts, the coefficient depends on how the relaxation time changes with energy, and not on its length. The second set of values has scattering in proportion to the density of states, which in doped crystals missed measurements by more, nearly always falling short, and sometimes had the wrong sign.", "Doping only moves the Fermi level in the static crystal's bands, which is crude at 10²¹ per cm³. Phonon drag and polarons are left out, and whether the crystal can be so doped or so heated isn't calculated.", "The remaining notes are on the crystal's structure and ground state.", "The gap in r²SCAN is typically 20 to 30% too narrow, by our tests."], "caution": "Some of these results are doubtful; see the notes after them.", "values": {"net_doping_per_cm3": [1e+18, 1e+19, 1e+20, 1e+21], "seebeck_coefficient_microvolt_per_K": {"300 K": [-367, -180, -54, null], "600 K": [-459, -265, -103, null], "900 K": [-518, -322, -149, null]}, "seebeck_coefficient_with_scattering_by_density_of_states_microvolt_per_K": {"300 K": [-316, -137, -30, null], "600 K": [-406, -214, -62, null], "900 K": [-457, -262, -90, null]}, "conductivity_over_relaxation_time_1e18_per_ohm_m_s": {"300 K": [0.073, 0.71, 6.4, null], "600 K": [0.069, 0.68, 6.2, null], "900 K": [0.065, 0.64, 6.0, null]}, "fermi_level_above_the_conduction_band_bottom_eV": {"300 K": [-0.04, 0.03, 0.19, null], "600 K": [-0.15, -0.02, 0.18, null], "900 K": [-0.27, -0.09, 0.15, null]}, "conductivity_mass_in_electron_masses": {"300 K": [0.39, 0.39, 0.44, null], "600 K": [0.41, 0.42, 0.45, null], "900 K": [0.44, 0.44, 0.47, null]}, "seebeck_mass_in_electron_masses": {"300 K": [0.37, 0.38, 0.39, null], "600 K": [0.38, 0.39, 0.4, null], "900 K": [0.4, 0.4, 0.43, null]}, "highest_power_factor_over_relaxation_time_1e10_W_per_m_K2_s": {"300 K": 2.5, "600 K": 9.9, "900 K": 26}, "doping_at_that_power_factor_per_cm3": {"300 K": 2e+19, "600 K": 6e+20, "900 K": 7e+20}, "seebeck_coefficient_at_that_power_factor_microvolt_per_K": {"300 K": -133, "600 K": -60, "900 K": -92}, "with_a_coefficient_of_at_least_100_microvolt_per_K": {"highest_power_factor_over_relaxation_time_1e10_W_per_m_K2_s": {"600 K": 6.8, "900 K": 16}, "doping_at_that_power_factor_per_cm3": {"600 K": 6e+19, "900 K": 3e+20}, "seebeck_coefficient_at_that_power_factor_microvolt_per_K": {"600 K": -132, "900 K": -100}}, "gap_of_these_bands_eV": 2.45}, "structure": {"origin_choice": 2, "cell": {"a": 10.644}, "sites": [["Sr", "32e", 0.2411, 0.2411, 0.2411], ["N", "16c", 0, 0, 0], ["F", "16d", 0.5, 0.5, 0.5]], "relaxed_in": "r²SCAN", "starting_structure": "a calculated one from the Open Quantum Materials Database"}, "ground_state": {"method": "r²SCAN", "program": "dft", "energy_above_hull_meV_per_atom": 0, "magnetic_order": "none"}, "notes_on_the_results": {"notes": ["The bands are r²SCAN's, corrected by a fit to HSE06's own levels at 33 k-points. Near the edges the fit misses a point that is left out of it by about 2 meV, on average.", "The bands have a gap of 2.45 eV, against a gap of 1.74 eV in r²SCAN with spin–orbit coupling.", "Within 0.3 eV of their bottom, the conduction bands have minima at Γ (one valley).", "A null Seebeck coefficient at one doping is where the Fermi level would lie over 0.5 eV beyond the gap, which wasn't calculated.", "The highest power factor is sought among the dopings of 10¹⁷ to 10²¹ per cm³ that give the coefficient the carriers' own sign, and leave the Fermi level within 0.5 eV of the gap. At 600 and 900 K it is still rising at one of those limits. At 600 and 900 K its coefficient is under 100 μV/K in size, so the carriers' own conduction of heat would leave a poor thermoelectric."], "on_the_method": {"known_error": "In our only tests with gaps over 1 eV in r²SCAN, on three oxides and TiCoSb, whose gaps reach 2.2 eV, it fell short of all 14 measured coefficients, typically by a third."}}, "run_times": {"this_property": ["r²SCAN+SOC single point with band energies, 3 runs (16 atoms, 3×3×3 k-mesh): from 8 s (bands at 10 k-points) to 19 s (bands at 42 k-points) on 16 vCPUs (AMD EPYC), summing to 36 s.", "r²SCAN+SOC single point with band energies (16 atoms, 3×3×3 k-mesh, bands at 3 k-points): 18 s on 4 vCPUs (AMD EPYC).", "Gaussian-process model of a hybrid's correction to the bands, 3 runs: 1 s each on 4 vCPUs (Intel Xeon), summing to 3 s.", "HSE06+SOC single point with band energies, 2 runs (16 atoms, 16 k-points, light settings): 2.4 min (bands at 12 k-points) and 2.8 min (bands at 18 k-points) on 16 vCPUs (AMD EPYC).", "BoltzTraP2, band interpolation and Boltzmann transport (16 atoms, 16 bands, 34 irreducible k-points): 4 s on 4 vCPUs (Intel Xeon).", "BoltzTraP2, band interpolation and search for valleys (16 atoms, 16 bands, 34 irreducible k-points): 2 s on 4 vCPUs (Intel Xeon).", "Together these used 94 vCPU-minutes."]}}